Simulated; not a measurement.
{"formula": "BeGaI3", "space_group": "Ama2", "property": "electric field gradients and quadrupole couplings", "method": {"name": "r²SCAN+rVV10", "program": "dft", "known_error": "In our tests on 74 crystals, 83 quadrupole couplings of various elements lay typically 10% from the measured ones, and within 25% four times in five, though small ones can be far off."}, "notes": ["The gradients are for atoms at rest. Vzz is the tensor's principal value of largest size. A coupling is the size of eQVzz/h, for the isotope's tabulated quadrupole moment Q (Stone, IAEA, INDC(NDS)-0833, 2021). A site's number counts its element's sites in the structure's order.", "Spin–orbit coupling is left out, which can move the gradients at and beside I. In our tests it moved some heavy elements' by next to nothing, and Bi's in Bi₂Se₃ by over half.", "The remaining notes are on the crystal's structure and ground state.", "The gap of a halide in r²SCAN+rVV10 is typically 25 to 35% too narrow, by our tests.", "With spin–orbit coupling a gap in r²SCAN+rVV10 is usually too narrow, so it needn't be nearer the real one than the gap without."], "caution": "The crystal's structure or ground state is in some doubt; see the notes after the results.", "values": {"sites": {"Be": {"Vzz_1e21_V_per_m2": -0.33, "asymmetry": 0.31, "isotope": "9Be", "quadrupole_coupling_size_MHz": 0.418, "highest_NQR_line_MHz": 0.212}, "Ga": {"Vzz_1e21_V_per_m2": -1.22, "asymmetry": 0.45, "isotope": "69Ga", "quadrupole_coupling_size_MHz": 5.04, "highest_NQR_line_MHz": 2.6}, "I1": {"Vzz_1e21_V_per_m2": 25.7, "asymmetry": 0.45, "Vzz_axis": "towards a neighbouring Be", "isotope": "127I", "quadrupole_coupling_size_MHz": 427, "highest_NQR_line_MHz": 124}, "I2": {"Vzz_1e21_V_per_m2": 28.3, "asymmetry": 0.71, "Vzz_axis": "towards a neighbouring Be", "isotope": "127I", "quadrupole_coupling_size_MHz": 471, "highest_NQR_line_MHz": 131}, "I3": {"Vzz_1e21_V_per_m2": 26.4, "asymmetry": 0.36, "Vzz_axis": "along a", "isotope": "127I", "quadrupole_coupling_size_MHz": 439, "highest_NQR_line_MHz": 129}}}, "structure": {"cell": {"a": 4.085, "b": 25.395, "c": 6.678}, "sites": [["Be", "4b", 0.25, 0.1097, 0], ["Ga", "4b", 0.25, 0.3361, 0.0406], ["I", "4b", 0.25, 0.0827, 0.3369], ["I", "4b", 0.25, 0.1999, 0.9173], ["I", "4b", 0.25, 0.4313, 0.3393]], "relaxed_in": "r²SCAN+rVV10", "starting_structure": "a calculated one from the Alexandria database"}, "ground_state": {"method": "r²SCAN+rVV10", "program": "dft", "energy_above_hull_meV_per_atom": 88, "magnetic_order": "none"}, "notes_on_the_results": {"notes": ["By Löwdin's projections, I1's p orbital along the axis of Vzz holds 1.55 electrons, and the two across it 1.78 each on average; I2's p orbital along the axis of Vzz holds 1.55 electrons, and the two across it 1.79 each on average; I3's p orbital along the axis of Vzz holds 1.52 electrons, and the two across it 1.75 each on average. These counts move charge from anions to cations, so they compare only between sites with like neighbours, and to about 0.03 electron. In our tests such counts followed large changes of a gradient, but not always those of about 10%.", "The remaining notes are on the crystal's structure and ground state.", "The crystal's relaxation moved far from the starting structure."]}, "run_times": {"this_property": ["r²SCAN+rVV10 single point with electric field gradients (10 atoms, 112 k-points): 54 s on 4 vCPUs (Intel Xeon).", "r²SCAN+rVV10 single point (10 atoms, 112 k-points): 64 s on 4 vCPUs (Intel Xeon).", "Together these used 7.9 vCPU-minutes."]}}